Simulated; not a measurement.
{"material": "amorphous B₇₈N₂₂ at 2.094 g/cm³", "family": "covalent amorphous films", "design": {"base": "B", "second": "N", "second_percent": 22, "third": null, "third_percent": 0, "fourth": null, "fourth_percent": 0, "packing": 72}, "nominal_atomic_percent": {"B": 78.0, "N": 22.0}, "method": "One cell of this glass, which learned potentials quenched from the melt and DFT then relaxed. One cell's values scatter about the glass's. Springs hindered gas molecules from forming while it was hot, and where there is Si they also hinder any O from bonding to C or H. The density is an input. So fast a quench leaves far more dangling bonds than a real film has, and the composition may really crystallise or unmix. VASP then calculated the cells in r²SCAN+rVV10 at one k-point, without spin. A cell counts as relaxed if no force is over 0.15 eV/Å. A learned potential proposes how the ions follow a strain or a field, and directions in which it slides are pinned. That can leave one cell's modulus a fifth too high. The moduli are Voigt's averages, an upper bound. Neighbours are counted within 0.4 Å of the sum of their covalent radii but not across four-membered rings, and their means are over the atoms other than hydrogen. The mean bond length averages each kind of bond's median, and leaves out bonds to hydrogen. The formation energy is from the elements' crystals and molecules, whose runs had their own cutoff and k-meshes, with no correction. The electrons' responses are plain r²SCAN's. The spectrum is of independent electrons on a finer mesh, with the empty bands raised by HSE06's shift. The index is at 633 nm, from ε∞ in a finite field, with that spectrum's dispersion. A defect's absorption can pull a cell's index below √ε∞.", "check_against_measurements": {"summary": "Against measurements on deposited films, at their measured densities, this method's mean error, and its root-mean-square error in a change, were: Young's modulus 15% high and 31% (9 cases, and 4 with no value); index 31% high and 76% (10 cases, and 7 with no value); dielectric constant κ 4% low and 23% (13 cases, and 1 with no value). Over amorphous materials of all sorts, they were 1% high and 2% for 50 bond lengths, and 1% high and 13% for 53 coordination numbers. The index did no better than predicting no change. No formation energy or thermal conductivity was compared.", "properties": {"Young's modulus": {"bar": "missed, with an error in a change of 31%, against a bar of 22% and 143% for predicting no change", "least_change_taken_as_resolved": "37%"}, "dielectric constant κ": {"bar": "missed, with an error in a change of 23%, against a bar of 15% and 40% for predicting no change", "least_change_taken_as_resolved": "27%"}, "mean bond length": {"bar": "missed, with an error in a change of 2.7% among films, against a bar of 2% and 22% for predicting no change", "least_change_taken_as_resolved": "4%"}, "mean coordination number": {"bar": "missed, with an error in a change of 13% (15% among films), against a bar of 10% and 69% for predicting no change", "least_change_taken_as_resolved": "17%"}}, "failed": {"refractive index": "an error in a change of 76%, against a bar of 3.5% and 18% for predicting no change"}}, "caution": "Some of these results are doubtful; see the notes after them.", "atoms_in_the_cell": {"B": 78, "N": 22}, "density_g_per_cm3": 2.094, "youngs_modulus_gpa": 235.311, "mean_coordination": 4.5, "mean_bond_length_angstrom": 1.68, "formation_energy_ev_per_atom": -0.248, "pressure_gpa": 0.289, "bulk_modulus_gpa": 157.915, "shear_modulus_gpa": 94.001, "failures": [], "structure_from_the_learned_potential": {"cubic_cell_side_angstrom": 9.701, "positions_angstrom": {"B": [[4.311, 7.9, 2.221], [6.492, 5.739, 5.448], [0.162, 7.891, 2.282], [3.784, 2.593, 6.792], [9.348, 5.578, 0.064], [1.312, 4.449, 3.088], [8.064, 9.559, 3.766], [0.663, 5.041, 8.359], [3.993, 5.24, 3.743], [1.776, 3.125, 4.229], [9.377, 4.596, 5.46], [3.029, 5.201, 2.24], [4.951, 8.065, 6.784], [0.726, 3.218, 5.671], [0.318, 2.029, 4.392], [9.262, 7.197, 3.826], [8.181, 4.334, 4.144], [7.746, 8.002, 4.262], [1.26, 5.589, 0.294], [5.027, 6.897, 0.961], [4.398, 0.479, 8.044], [4.146, 0.399, 5.601], [2.154, 6.022, 8.483], [6.755, 7.671, 0.498], [0.725, 2.818, 2.814], [0.467, 1.076, 8.92], [0.879, 6.278, 7.133], [3.192, 6.818, 3.14], [8.724, 2.969, 5.146], [5.11, 8.11, 9.267], [4.3, 2.706, 9.283], [5.843, 5.288, 1.559], [2.827, 4.52, 8.194], [5.109, 7.093, 5.455], [0.056, 9.61, 2.463], [1.333, 4.711, 4.853], [1.941, 6.246, 5.687], [4.409, 0.48, 0.802], [3.28, 2.367, 4.352], [8.46, 1.22, 3.125], [0.806, 8.509, 3.885], [9.056, 5.17, 6.979], [0.093, 0.352, 4.161], [7.812, 4.828, 9.47], [0.925, 8.062, 9.141], [4.121, 0.435, 3.174], [8.476, 4.857, 1.35], [0.445, 7.046, 0.834], [2.1, 7.062, 0.134], [1.745, 4.34, 1.333], [8.806, 1.176, 6.767], [7.313, 3.243, 6.781], [6.82, 7.104, 7.906], [4.292, 5.2, 0.779], [4.348, 2.658, 2.098], [7.753, 4.554, 7.875], [9.622, 5.498, 3.948], [8.734, 2.805, 3.353], [3.305, 6.781, 1.264], [9.266, 4.311, 2.677], [6.23, 7.276, 4.294], [9.683, 8.822, 7.523], [1.984, 7.353, 4.284], [4.588, 4.32, 2.34], [0.591, 1.471, 1.752], [7.395, 5.911, 6.917], [4.785, 4.443, 7.636], [6.287, 4.562, 6.978], [5.784, 5.367, 3.279], [3.091, 4.945, 5.489], [8.25, 8.175, 2.629], [5.974, 7.072, 2.479], [4.535, 7.971, 4.109], [3.562, 6.506, 4.904], [8.986, 7.104, 9.086], [0.81, 2.867, 7.334], [8.958, 8.858, 5.083], [1.402, 3.152, 0.163]], "N": [[7.117, 7.752, 1.827], [6.844, 4.97, 4.255], [1.495, 3.636, 8.416], [3.544, 4.133, 6.808], [4.442, 1.975, 0.807], [0.156, 7.418, 7.835], [0.844, 1.847, 0.38], [9.675, 1.8, 7.766], [4.601, 9.466, 9.275], [8.981, 9.466, 6.488], [7.573, 7.552, 9.049], [4.21, 9.386, 4.37], [7.873, 2.154, 6.141], [3.958, 1.857, 3.197], [4.164, 4.243, 9.122], [5.425, 7.52, 8.009], [7.105, 4.848, 0.977], [4.434, 9.433, 6.824], [0.562, 9.409, 8.706], [3.738, 1.811, 5.616], [4.149, 1.946, 8.044], [4.249, 9.404, 1.975]]}}, "structure_relaxed_by_dft": {"cubic_cell_side_angstrom": 9.701, "positions_angstrom": {"B": [[4.3, 7.918, 2.206], [6.472, 5.825, 5.463], [0.128, 7.937, 2.215], [3.791, 2.586, 6.782], [9.294, 5.547, 0.028], [1.307, 4.442, 3.062], [7.986, 9.54, 3.799], [0.682, 4.994, 8.355], [3.997, 5.247, 3.726], [1.762, 3.135, 4.213], [9.383, 4.651, 5.445], [3.013, 5.189, 2.251], [4.931, 8.08, 6.794], [0.751, 3.255, 5.659], [0.331, 2.058, 4.397], [9.251, 7.182, 3.738], [8.161, 4.361, 4.194], [7.778, 7.953, 4.29], [1.176, 5.531, 0.381], [4.992, 6.9, 0.968], [4.387, 0.493, 8.04], [4.1, 0.392, 5.597], [2.151, 5.996, 8.5], [6.808, 7.775, 0.504], [0.667, 2.816, 2.763], [0.651, 1.009, 8.874], [0.918, 6.262, 7.164], [3.168, 6.833, 3.109], [8.748, 2.987, 5.189], [5.056, 8.128, 9.27], [4.34, 2.706, 9.283], [5.81, 5.33, 1.604], [2.878, 4.533, 8.173], [5.081, 7.115, 5.46], [0.178, 9.606, 2.431], [1.335, 4.733, 4.818], [1.972, 6.251, 5.695], [4.414, 0.496, 0.806], [3.242, 2.362, 4.342], [8.121, 1.302, 3.361], [0.823, 8.544, 3.845], [9.122, 5.118, 6.993], [0.029, 0.376, 4.112], [7.773, 4.87, 9.473], [0.907, 7.988, 9.112], [4.078, 0.442, 3.167], [8.393, 4.791, 1.357], [0.442, 7.051, 0.808], [2.076, 6.974, 0.148], [1.766, 4.281, 1.318], [8.911, 1.181, 6.775], [7.431, 3.241, 6.91], [6.777, 7.114, 7.942], [4.254, 5.212, 0.789], [4.361, 2.666, 2.097], [7.863, 4.544, 7.886], [9.607, 5.504, 3.912], [8.675, 2.818, 3.41], [3.274, 6.772, 1.278], [9.175, 4.298, 2.692], [6.224, 7.311, 4.313], [9.653, 8.783, 7.5], [1.97, 7.398, 4.257], [4.587, 4.322, 2.351], [0.722, 1.425, 1.701], [7.343, 5.896, 6.961], [4.808, 4.466, 7.65], [6.325, 4.572, 7.052], [5.727, 5.365, 3.317], [3.103, 4.96, 5.49], [8.232, 8.172, 2.63], [5.931, 7.085, 2.469], [4.524, 7.977, 4.079], [3.552, 6.498, 4.869], [8.935, 7.059, 9.074], [0.904, 2.86, 7.306], [8.913, 8.9, 5.095], [1.565, 3.089, 0.137]], "N": [[7.07, 7.804, 1.835], [6.78, 4.982, 4.337], [1.579, 3.625, 8.404], [3.582, 4.141, 6.791], [4.489, 1.984, 0.807], [0.053, 7.335, 7.785], [1.104, 1.751, 0.335], [0.125, 1.759, 7.749], [4.585, 9.486, 9.276], [8.988, 9.472, 6.489], [7.564, 7.644, 9.033], [4.148, 9.374, 4.363], [7.936, 2.163, 6.201], [3.922, 1.866, 3.182], [4.2, 4.245, 9.118], [5.39, 7.53, 8.03], [7.042, 4.902, 0.962], [4.403, 9.437, 6.827], [0.627, 9.324, 8.659], [3.698, 1.808, 5.612], [4.171, 1.958, 8.04], [4.23, 9.414, 1.968]]}}, "notes_on_the_results": {"known_limit": "A later test found that the cells of amorphous B₇₈N₂₂ at 2.094 g/cm³ (a packing of 72) have partly unmixed. On average, B is 95% of the atoms in a cell's richer half and 56% in the other, where a random mix would give about 85% and 71%. The means over the cells may therefore depend on their size, and needn't be a uniform film's. "}, "run_times": ["melt and quenches on learned NEPs in LAMMPS, and an anneal on PET-MAD-S 1.6, 6 runs (100 atoms): 4,740 to 4,944 s each on 4 vCPUs (AMD EPYC).", "r²SCAN+rVV10 relaxation in VASP, 5 runs (100 atoms): 334 to 574 s each on 16 vCPUs (AMD EPYC).", "r²SCAN response to a field in VASP, with no result: 3,418 s on 16 vCPUs (AMD EPYC).", "r²SCAN+rVV10 elastic constants in VASP, 5 runs (100 atoms): 503 to 1,050 s each on 16 vCPUs (AMD EPYC, Intel Xeon).", "HSE06 levels in VASP, 4 runs (100 atoms): 46 to 73 s each on 16 vCPUs (AMD EPYC, Intel Xeon).", "r²SCAN optical spectrum in VASP, 4 runs (100 atoms): 182 to 330 s each on 16 vCPUs (AMD EPYC).", "r²SCAN response to a field in VASP, 3 runs (100 atoms): 569 to 1,330 s each on 16 vCPUs (AMD EPYC, Intel Xeon).", "r²SCAN+rVV10 force constants in VASP, with no result: 187 s on 16 vCPUs (Intel Xeon).", "r²SCAN+rVV10 force constants in VASP, 2 runs (100 atoms): 360 to 481 s each on 16 vCPUs (Intel Xeon)."]}